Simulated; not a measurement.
{"formula": "Cs2CdCrCl6", "space_group": "I4/mmm", "property": "electric field gradients and quadrupole couplings", "method": {"name": "r²SCAN+U+rVV10 (U = 1 eV on Cr)", "program": "dft", "known_error": "In our tests on 74 crystals, none a known magnet or with a U, 83 quadrupole couplings lay typically 10% from the measured ones, but small ones can be far off, and in four salts with nearly degenerate d orbitals Fe's Mössbauer splittings were mostly 1.6 to 3 times too large."}, "notes": ["The gradients are for atoms at rest. Vzz is the tensor's principal value of largest size. A coupling is the size of eQVzz/h, for the isotope's tabulated quadrupole moment Q (Stone, IAEA, INDC(NDS)-0833, 2021). A site's number counts its element's sites in the structure's order.", "The gradients are those of the magnetic state, whose order, uneven filling of the orbitals or slight distortion can give a site a gradient or an asymmetry that the structure's symmetry forbids. Where it makes a site's atoms differ, the largest is given. An NQR line leaves out the hyperfine field of that order, which would split it.", "The remaining notes are on the crystal's structure and ground state.", "In our tests on five chlorides and bromides, the gap in r²SCAN with a U was up to 1.5 eV too narrow.", "r²SCAN+U+rVV10 can choose the wrong magnetic order, or give one to a crystal that really has none.", "With a U, an order of the d orbitals can distort a crystal far more than it really does."], "caution": "The crystal's structure or ground state is in some doubt; see the notes after the results.", "structure": {"cell": {"a": 7.211, "c": 10.519}, "sites": [["Cs", "4d", 0, 0.5, 0.25], ["Cd", "2a", 0, 0, 0], ["Cr", "2b", 0, 0, 0.5], ["Cl", "4e", 0, 0, 0.2383], ["Cl", "8h", 0.2638, 0.2638, 0]], "relaxed_in": "r²SCAN+U+rVV10 (U = 1 eV on Cr)", "starting_structure": "a calculated one from the Alexandria database"}, "values": {"sites": {"Cs": {"Vzz_1e21_V_per_m2": 0.68, "asymmetry": 0.0, "isotope": "133Cs", "quadrupole_coupling_size_MHz": 0.056, "highest_NQR_line_MHz": 0.012}, "Cd": {"Vzz_1e21_V_per_m2": -10.6, "asymmetry": 0.0}, "Cr": {"Vzz_1e21_V_per_m2": -6.18, "asymmetry": 0.0, "isotope": "53Cr", "quadrupole_coupling_size_MHz": 22.4, "highest_NQR_line_MHz": 11.2}, "Cl1": {"Vzz_1e21_V_per_m2": 12.3, "asymmetry": 0.0, "Vzz_axis": "along c (along its bonds to Cd and Cr)", "isotope": "35Cl", "quadrupole_coupling_size_MHz": 24.3, "highest_NQR_line_MHz": 12.1}, "Cl2": {"Vzz_1e21_V_per_m2": 12.3, "asymmetry": 0.06, "Vzz_axis": "at right angles to c (along its bonds to Cd and Cr)", "isotope": "35Cl", "quadrupole_coupling_size_MHz": 24.2, "highest_NQR_line_MHz": 12.1}}}, "ground_state": {"method": "r²SCAN+U+rVV10", "program": "dft", "energy_above_hull_meV_per_atom": 7, "magnetic_order": "ferromagnetic"}, "notes_on_the_results": {"notes": ["By Löwdin's projections, Cl1's p orbital along the axis of Vzz holds 1.78 electrons, and the two across it 1.89 each on average; Cl2's p orbital along the axis of Vzz holds 1.76 electrons, and the two across it 1.89 each on average. These counts move charge from anions to cations, so they compare only between sites with like neighbours, and to about 0.03 electron. In our tests an imbalance of under 0.2 electron followed the gradient poorly.", "The remaining notes are on the crystal's structure and ground state.", "The crystal's relaxation began in space group Fm-3m with 10 atoms in the primitive cell, and didn't keep that symmetry.", "The gap depends on the magnetic order: on the k-points of the final runs in r²SCAN+U+rVV10, an order with opposed spins at +6.3 meV per Cr has a gap about 0.4 eV wider than the given order's.", "The electrons with a U may settle in several states, and this is the lowest that a search found in this cell."]}, "run_times": {"this_property": ["r²SCAN+U+rVV10 single point with electric field gradients (10 atoms, 256 k-points, spin-polarised): 25 s on 16 vCPUs (Intel Xeon).", "r²SCAN+U+rVV10 single point (10 atoms, 256 k-points, spin-polarised): 10 s on 16 vCPUs (AMD EPYC).", "Together these used 9.3 vCPU-minutes."]}}